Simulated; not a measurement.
{"subject": "Diffusion of Mg along the Σ7 (21-30)[0001] symmetric tilt boundary of Ru (hcp)", "series": ["Solutes and the host's own atoms diffusing along the Σ7 (21-30)[0001] symmetric tilt boundary of Ru (hcp), in which the moving element changes", "Diffusion of Mg along grain boundaries of Ru (hcp), in which the boundary changes", "Diffusion of Mg along the Σ7 (21-30)[0001] symmetric tilt boundary of metals, in which the host changes"], "method": "Plane-wave PAW r²SCAN, at a cutoff of 450 eV, with no spin–orbit coupling, zero-point energy, tunnelling or entropy. The periodic cell has 108 sites and one defect, 8.3 Å from its images. Its size is fixed, as are the atoms at its second boundary, 12.2 Å away. The perfect crystal's cell has 96 sites, and meshes that are about as dense. A learned potential proposed the defect's forms and the hops between them, some of several atoms at once, within about 4.5 Å of the boundary. An optimiser of ours then relaxed on r²SCAN's forces the forms that might be lowest, and the forms and saddles of the lowest routes, aiming at 0.03 eV/Å, on 6 k-points and with a Gaussian smearing of 0.25 eV. Those runs had no spin. It passed by those of the host's hops that the potential, corrected by the case's DFT results, put about 0.3 eV or more under their route's top. For some lesser hop it found only a path that stays under the route's top, and no saddle. Hops in which atoms pass from site to site in a ring round the cell were left out. Each relaxed hop was traced from end to end, in steps that move no atom by more than about 1 Å, so a short one may have no points but its ends and its top. No frequencies were calculated. Each energy is a single point on 39 k-points, with a search for lower electronic states, extrapolated from a smearing of 0.15 eV. There the program solves a few k-points and interpolates to the rest, and the search's trials take a coarser mesh. The other methods are such single points on r²SCAN's deciding structures, on 39 k-points, scaled to their own volume of Ru: PBEsol (360 eV, lengths × 0.9954) and RPBE (360 eV, lengths × 1.0116). Lengths, charges and moments are r²SCAN's. A route is a chain of hops that carries Mg on without end, at least partly along the named direction, and its migration barrier is its highest point over that defect's lowest form. A guest and its vacancy or extra atom travel together, within about half the cell's width, so routes on which they part are left out. Each activation energy counts from the lowest state in its own cell, so where the boundary binds the mover it can have a higher one than the crystal and still carry more. An activation energy adds the cost of forming that defect from the lowest state of Mg in the same cell, with the host's atoms taken from or given to the perfect crystal.", "known_errors": "In random cases without a gap, a second search, twice as hard and on another potential, changed the easiest direction's value by 0.03 eV on average (2% of the mean value), and by over 0.1 eV in 4 of 32, and the other direction's by 0.02 eV on average (1% of the mean value), and by over 0.1 eV in 3 of 32. In tests, mostly of metals' grain boundaries, a new search in a cell of about twice the area changed the easiest direction's value by 0.15 eV on average (8% of the mean value), and by over 0.1 eV in 7 of 12, and the other direction's by 0.13 eV on average (6% of the mean value), and by over 0.1 eV in 3 of 11. One ordered boundary or interface at 0 K isn't a real one, which is more disordered and has many routes.", "lab_check": "This sort missed its lab check, of activation energies in metals. Differences between guests in one metal were off by 0.41 eV, or 148% of their measured size. Differences between metals' self-diffusion were off by 0.50 eV, or 54% of their measured size. Most guests' measurements are of the triple product, which includes segregation, and were compared with the route's top over the guest in the perfect crystal. The median of three of our higher-energy boundaries stood for a polycrystal. Each was taken in its easiest direction, though a real polycrystal needs the harder ones too.", "clean_boundary": {"method": "r²SCAN", "crystal": "hcp", "sigma": 7, "disorientation_deg": 21.79, "energy_J_m2": 1.841, "excess_volume_A": 0.29, "work_of_separation_J_m2": 5.22, "roomiest_hole_radius_A": 2.02, "roomiest_hole_radius_in_the_bulk_A": 1.89, "repeat_in_coincidence_cells": 1, "found_by": "A search of 1,330 trials on interatomic potentials, ranked by the learned PET-MAD, varied the grains' slide, the boundary's number of atoms and its repeat, at the crystal's composition. r²SCAN relaxed the lowest candidates, and this is the lowest of those that ended soundly, or the simplest that ties with it."}, "doubts": ["Some of these results are doubtful; see the notes after them."], "in_the_perfect_crystal": [{"defect": "Mg on a site", "searched": {"PET-MAD": {"starts": 5, "forms": 1}, "r²SCAN": {"forms": 1}}, "forms": [{"form": "A", "Mg": {"neighbours_A": {"Ru": [2.69, 2.69, 2.69, 2.69, 2.69, 2.69, 2.74, 2.74, 2.74, 2.74, 2.74, 2.74]}, "next_atom_beyond_those_A": 3.77, "Voronoi_volume_A3": 14.1, "from_the_nearest_Ru_site_A": 0.0, "Bader_charge_e": 1.6}, "over_the_lowest_form_eV": {"r²SCAN": 0.0}}], "lowest_form_over_the_lowest_state_of_Mg_here_eV": {"r²SCAN": 0.0, "PBEsol": 0.0, "RPBE": 0.0}}, {"defect": "Mg in place of Ru, with one Ru vacancy", "searched": {"PET-MAD": {"starts": 40, "forms": 9, "paths": 32}, "r²SCAN": {"forms": 5, "paths": 3, "further_tops_looked_at": 1}}, "forms": [{"form": "A", "Mg": {"neighbours_A": {"Ru": [2.64, 2.65, 2.68, 2.68, 2.73, 2.73, 2.73, 2.78, 2.79, 2.8, 2.81]}, "next_atom_beyond_those_A": 3.66, "Voronoi_volume_A3": 15.7, "from_the_nearest_Ru_site_A": 0.15, "Bader_charge_e": 1.59}, "emptiest_Ru_site_before_it_was_emptied": {"neighbours_A": {"Ru": [2.64, 2.64, 2.64, 2.64, 2.64, 2.64, 2.7, 2.7, 2.7, 2.7, 2.7, 2.7]}, "next_atom_beyond_those_A": 3.78, "Voronoi_volume_A3": 13.5}, "nearest_atom_to_that_site_now_A": 2.5, "Mg_to_that_A": 2.5, "over_the_lowest_form_eV": {"r²SCAN": 0.0}}, {"form": "B", "Mg": {"neighbours_A": {"Ru": [2.66, 2.66, 2.68, 2.68, 2.69, 2.72, 2.74, 2.74, 2.78, 2.79, 2.87]}, "next_atom_beyond_those_A": 3.66, "Voronoi_volume_A3": 15.6, "from_the_nearest_Ru_site_A": 0.12, "Bader_charge_e": 1.58}, "emptiest_Ru_site_before_it_was_emptied": {"neighbours_A": {"Ru": [2.64, 2.64, 2.64, 2.64, 2.64, 2.64, 2.7, 2.7, 2.7, 2.7, 2.7, 2.7]}, "next_atom_beyond_those_A": 3.78, "Voronoi_volume_A3": 13.5}, "nearest_atom_to_that_site_now_A": 2.59, "Mg_to_that_A": 2.59, "over_the_lowest_form_eV": {"r²SCAN": 0.07}}, {"form": "C", "Mg": {"neighbours_A": {"Ru": [2.69, 2.69, 2.69, 2.69, 2.69, 2.69, 2.73, 2.74, 2.74, 2.74, 2.74, 2.75]}, "next_atom_beyond_those_A": 3.76, "Voronoi_volume_A3": 14.1, "from_the_nearest_Ru_site_A": 0.0, "Bader_charge_e": 1.59}, "emptiest_Ru_site_before_it_was_emptied": {"neighbours_A": {"Ru": [2.64, 2.64, 2.64, 2.64, 2.64, 2.64, 2.7, 2.7, 2.7, 2.7, 2.7, 2.7]}, "next_atom_beyond_those_A": 3.78, "Voronoi_volume_A3": 13.5}, "nearest_atom_to_that_site_now_A": 2.61, "Mg_to_that_A": 4.68, "over_the_lowest_form_eV": {"r²SCAN": 0.22}}], "lowest_form_over_the_lowest_state_of_Mg_here_eV": {"r²SCAN": 2.55, "PBEsol": 2.73, "RPBE": 2.38}, "main_hops": [{"hop": 1, "between_forms": ["B", "B"], "atoms_that_move_A": [["Mg", 2.47]], "Mg_at_the_top": {"neighbours_A": {"Ru": [2.43, 2.48, 2.49, 2.56, 2.89, 2.89, 2.89, 2.89]}, "next_atom_beyond_those_A": 3.48, "Voronoi_volume_A3": 17.4, "Bader_charge_e": 1.58}, "top_over_its_two_ends_eV": {"r²SCAN": [0.76, 0.76]}, "top_over_the_lowest_form_eV": {"r²SCAN": 0.83}}, {"hop": 2, "between_forms": ["B", "B"], "atoms_that_move_A": [["Ru", 2.77]], "Ru_at_the_top": {"neighbours_A": {"Ru": [2.37, 2.45, 2.45, 2.82, 2.82, 2.82, 2.82], "Mg": [2.58]}, "next_atom_beyond_those_A": 3.48, "Voronoi_volume_A3": 16.9, "Bader_charge_e": -0.11}, "top_over_its_two_ends_eV": {"r²SCAN": [2.22, 2.22]}, "top_over_the_lowest_form_eV": {"r²SCAN": 2.3}}, {"hop": 3, "between_forms": ["B", "C"], "atoms_that_move_A": [["Ru", 2.62]], "Ru_at_the_top": {"neighbours_A": {"Ru": [2.4, 2.44, 2.44, 2.53, 2.81, 2.81, 2.83, 2.83]}, "next_atom_beyond_those_A": 3.47, "Voronoi_volume_A3": 16.8, "Bader_charge_e": 0.06}, "top_over_its_two_ends_eV": {"r²SCAN": [2.27, 2.12]}, "top_over_the_lowest_form_eV": {"r²SCAN": 2.34}}], "lowest_route_in_any_direction": {"hops_in_a_repeat": 5, "repeat_A": 2.7, "highest_hop": 3, "migration_barrier_eV": {"r²SCAN": 2.34, "PBEsol": 2.43, "RPBE": 2.16}}}, {"defect": "Mg as an interstitial, or on a site beside an interstitial Ru atom", "not_calculated": "The learned potential put this defect's forms, and any routes that it found, over 1 eV above another's."}], "at_the_boundary": [{"defect": "Mg on a site", "searched": {"PET-MAD": {"starts": 35, "forms": 20}, "r²SCAN": {"forms": 1}}, "forms": [{"form": "A", "Mg": {"height_A": 0.66, "neighbours_A": {"Ru": [2.71, 2.77, 2.77, 2.88, 2.88, 2.91, 2.91, 2.95, 2.96, 2.99, 2.99, 3.26, 3.33, 3.39, 3.48, 3.52, 3.52]}, "next_atom_beyond_those_A": 4.28, "Voronoi_volume_A3": 17.4, "from_the_nearest_Ru_site_A": 0.35, "Bader_charge_e": 1.61}, "over_the_lowest_form_eV": {"r²SCAN": 0.0}}], "lowest_form_over_the_lowest_state_of_Mg_here_eV": {"r²SCAN": 0.0, "PBEsol": 0.0, "RPBE": 0.0}}, {"defect": "Mg in place of Ru, with one Ru vacancy", "searched": {"PET-MAD": {"starts": 292, "forms": 259, "paths": 538}, "r²SCAN": {"forms": 18, "paths": 15}}, "forms": [{"form": "A", "Mg": {"height_A": 0.72, "neighbours_A": {"Ru": [2.84, 2.86, 2.86, 2.88, 2.88, 2.88, 2.88, 2.96, 3.03, 3.09, 3.26, 3.3, 3.56]}, "next_atom_beyond_those_A": 3.56, "Voronoi_volume_A3": 19.0, "from_the_nearest_Ru_site_A": 0.58, "Bader_charge_e": 1.6}, "emptiest_Ru_site_before_it_was_emptied": {"height_A": 0.61, "neighbours_A": {"Ru": [2.38, 2.41, 2.55, 2.62, 2.62, 2.65, 2.65, 2.69, 2.91, 3.07, 3.07]}, "next_atom_beyond_those_A": 3.51, "Voronoi_volume_A3": 14.0}, "nearest_atom_to_that_site_now_A": 1.89, "Mg_to_that_A": 1.89, "over_the_lowest_form_eV": {"r²SCAN": 0.0}}, {"form": "B", "Mg": {"height_A": 0.82, "neighbours_A": {"Ru": [2.51, 2.64, 2.64, 2.7, 2.76, 2.84, 2.84, 2.88, 2.89, 3.02, 3.11, 3.12]}, "next_atom_beyond_those_A": 3.41, "Voronoi_volume_A3": 15.6, "from_the_nearest_Ru_site_A": 0.24, "Bader_charge_e": 1.59}, "emptiest_Ru_site_before_it_was_emptied": {"height_A": 0.61, "neighbours_A": {"Ru": [2.38, 2.41, 2.55, 2.62, 2.62, 2.65, 2.65, 2.69, 2.91, 3.07, 3.07]}, "next_atom_beyond_those_A": 3.51, "Voronoi_volume_A3": 14.0}, "nearest_atom_to_that_site_now_A": 2.11, "Mg_to_that_A": 4.77, "over_the_lowest_form_eV": {"r²SCAN": 0.81}}, {"form": "C", "Mg": {"height_A": 1.92, "neighbours_A": {"Ru": [2.49, 2.59, 2.65, 2.66, 2.67, 2.68, 2.69, 2.78, 2.81, 2.93]}, "next_atom_beyond_those_A": 3.6, "Voronoi_volume_A3": 15.6, "from_the_nearest_Ru_site_A": 0.13, "Bader_charge_e": 1.57}, "emptiest_Ru_site_before_it_was_emptied": {"height_A": 0.61, "neighbours_A": {"Ru": [2.38, 2.41, 2.55, 2.62, 2.62, 2.65, 2.65, 2.69, 2.91, 3.07, 3.07]}, "next_atom_beyond_those_A": 3.51, "Voronoi_volume_A3": 14.0}, "nearest_atom_to_that_site_now_A": 2.11, "Mg_to_that_A": 2.5, "over_the_lowest_form_eV": {"r²SCAN": 1.16}}, {"form": "D", "Mg": {"height_A": 0.76, "neighbours_A": {"Ru": [2.67, 2.67, 2.68, 2.77, 2.78, 2.8, 2.8, 2.83, 2.88, 2.89, 2.9, 3.06]}, "next_atom_beyond_those_A": 3.73, "Voronoi_volume_A3": 15.6, "from_the_nearest_Ru_site_A": 0.23, "Bader_charge_e": 1.59}, "emptiest_Ru_site_before_it_was_emptied": {"height_A": 0.61, "neighbours_A": {"Ru": [2.38, 2.41, 2.55, 2.62, 2.62, 2.65, 2.65, 2.69, 2.91, 3.07, 3.07]}, "next_atom_beyond_those_A": 3.51, "Voronoi_volume_A3": 14.0}, "nearest_atom_to_that_site_now_A": 1.97, "Mg_to_that_A": 4.15, "over_the_lowest_form_eV": {"r²SCAN": 1.21}}, {"form": "E", "Mg": {"height_A": 0.56, "neighbours_A": {"Ru": [2.69, 2.69, 2.7, 2.7, 2.71, 2.72, 2.72, 2.75, 2.79, 2.8, 2.81]}, "next_atom_beyond_those_A": 3.63, "Voronoi_volume_A3": 15.3, "from_the_nearest_Ru_site_A": 0.08, "Bader_charge_e": 1.58}, "emptiest_Ru_site_before_it_was_emptied": {"height_A": 0.61, "neighbours_A": {"Ru": [2.38, 2.41, 2.55, 2.62, 2.62, 2.65, 2.65, 2.69, 2.91, 3.07, 3.07]}, "next_atom_beyond_those_A": 3.51, "Voronoi_volume_A3": 14.0}, "nearest_atom_to_that_site_now_A": 2.11, "Mg_to_that_A": 2.84, "over_the_lowest_form_eV": {"r²SCAN": 1.59}}, {"form": "F", "Mg": {"height_A": 0.82, "neighbours_A": {"Ru": [2.62, 2.62, 2.73, 2.73, 2.85, 2.86, 3.07, 3.15, 3.18, 3.21, 3.26]}, "next_atom_beyond_those_A": 3.59, "Voronoi_volume_A3": 18.9, "from_the_nearest_Ru_site_A": 0.47, "Bader_charge_e": 1.57}, "emptiest_Ru_site_before_it_was_emptied": {"height_A": 0.81, "neighbours_A": {"Ru": [2.59, 2.59, 2.64, 2.64, 2.65, 2.71, 2.71, 2.72, 2.83, 2.88, 2.9, 2.91]}, "next_atom_beyond_those_A": 3.82, "Voronoi_volume_A3": 14.3}, "nearest_atom_to_that_site_now_A": 2.19, "Mg_to_that_A": 2.19, "over_the_lowest_form_eV": {"r²SCAN": 1.97}}, {"form": "G", "Mg": {"height_A": 1.97, "neighbours_A": {"Ru": [2.51, 2.59, 2.63, 2.66, 2.67, 2.71, 2.79, 2.81, 2.82, 2.84]}, "next_atom_beyond_those_A": 3.57, "Voronoi_volume_A3": 16.0, "from_the_nearest_Ru_site_A": 0.17, "Bader_charge_e": 1.57}, "emptiest_Ru_site_before_it_was_emptied": {"height_A": 2.08, "neighbours_A": {"Ru": [2.64, 2.64, 2.65, 2.65, 2.67, 2.69, 2.71, 2.71, 2.71, 2.74, 2.77, 2.79]}, "next_atom_beyond_those_A": 3.6, "Voronoi_volume_A3": 13.9}, "nearest_atom_to_that_site_now_A": 2.48, "Mg_to_that_A": 2.48, "over_the_lowest_form_eV": {"r²SCAN": 2.27}}, {"form": "H", "Mg": {"height_A": 0.67, "neighbours_A": {"Ru": [2.41, 2.48, 2.61, 2.64, 2.64, 2.65, 2.65, 2.7]}, "next_atom_beyond_those_A": 3.24, "Voronoi_volume_A3": 15.5, "from_the_nearest_Ru_site_A": 0.17, "Bader_charge_e": 1.56}, "emptiest_Ru_site_before_it_was_emptied": {"height_A": 0.59, "neighbours_A": {"Ru": [2.64, 2.64, 2.64, 2.64, 2.65, 2.66, 2.66, 2.7, 2.71, 2.76, 2.88, 2.91]}, "next_atom_beyond_those_A": 3.68, "Voronoi_volume_A3": 14.0}, "nearest_atom_to_that_site_now_A": 2.17, "Mg_to_that_A": 2.8, "over_the_lowest_form_eV": {"r²SCAN": 2.49}}], "main_hops": [{"hop": 1, "between_forms": ["D", "F"], "atoms_that_move_A": [["Ru", 2.03], ["Mg", 1.99]], "Mg_at_the_top": {"height_A": 0.73, "neighbours_A": {"Ru": [2.56, 2.58, 2.66, 2.7, 2.94, 3.17, 3.2]}, "next_atom_beyond_those_A": 3.29, "Voronoi_volume_A3": 19.6, "Bader_charge_e": 1.57}, "top_over_its_two_ends_eV": {"r²SCAN": [0.87, 0.11]}, "top_over_the_lowest_form_eV": {"r²SCAN": 2.08}}, {"hop": 2, "between_forms": ["F", "B"], "atoms_that_move_A": [["Ru", 2.46], ["Ru", 2.23]], "Ru_at_the_top": {"height_A": 0.88, "neighbours_A": {"Ru": [2.31, 2.53, 2.53, 2.53, 2.77, 3.0]}, "next_atom_beyond_those_A": 3.05, "Voronoi_volume_A3": 16.9, "Bader_charge_e": -0.06}, "top_over_its_two_ends_eV": {"r²SCAN": [0.52, 1.67]}, "top_over_the_lowest_form_eV": {"r²SCAN": 2.48}}, {"hop": 3, "between_forms": ["H", "E"], "atoms_that_move_A": [["Mg", 2.72]], "Mg_at_the_top": {"height_A": 0.39, "neighbours_A": {"Ru": [2.39, 2.44, 2.51, 2.51, 2.69, 2.69, 2.89]}, "next_atom_beyond_those_A": 3.15, "Voronoi_volume_A3": 16.6, "Bader_charge_e": 1.56}, "top_over_its_two_ends_eV": {"r²SCAN": [0.25, 1.15]}, "top_over_the_lowest_form_eV": {"r²SCAN": 2.74}}, {"hop": 4, "between_forms": ["one that isn't listed", "E"], "atoms_that_move_A": [["Ru", 2.66]], "Ru_at_the_top": {"height_A": 1.13, "neighbours_A": {"Mg": [2.46], "Ru": [2.47, 2.47, 2.51, 2.73, 2.73, 2.9, 2.94, 2.94]}, "next_atom_beyond_those_A": 3.45, "Voronoi_volume_A3": 16.4, "Bader_charge_e": -0.22}, "top_over_the_lowest_form_eV": {"r²SCAN": 3.08}}, {"hop": 5, "between_forms": ["G", "C"], "atoms_that_move_A": [["Ru", 2.76]], "Ru_at_the_top": {"height_A": 1.05, "neighbours_A": {"Ru": [2.43, 2.44, 2.49, 2.59, 2.71, 2.72], "Mg": [2.5]}, "next_atom_beyond_those_A": 3.14, "Voronoi_volume_A3": 16.3, "Bader_charge_e": -0.21}, "top_over_its_two_ends_eV": {"r²SCAN": [0.84, 1.95]}, "top_over_the_lowest_form_eV": {"r²SCAN": 3.11}}], "lowest_route_along_[0001]": {"hops_in_a_repeat": 8, "repeat_A": {"[0001]": 4.26, "[4-510]": 0.0}, "highest_hop": 2, "migration_barrier_eV": {"r²SCAN": 2.48, "PBEsol": 2.65, "RPBE": 2.34}}, "lowest_route_along_[4-510]": {"hops_in_a_repeat": 14, "repeat_A": {"[0001]": 0.0, "[4-510]": 7.15}, "highest_hop": 5, "migration_barrier_eV": {"r²SCAN": 3.11, "PBEsol": 3.29, "RPBE": 2.96}}}, {"defect": "Mg as an interstitial, or on a site beside an interstitial Ru atom", "searched": {"PET-MAD": {"starts": 211, "forms": 113, "paths": 2334}, "r²SCAN": {"forms": 31, "paths": 23, "further_tops_looked_at": 41}}, "forms": [{"form": "A", "Mg": {"height_A": 0.59, "neighbours_A": {"Ru": [2.78, 2.82, 2.83, 2.94, 2.94, 2.94, 2.94, 2.99, 2.99, 3.01, 3.01, 3.14, 3.14, 3.44, 3.46, 3.5, 3.5, 3.53, 3.57]}, "next_atom_beyond_those_A": 4.51, "Voronoi_volume_A3": 18.0, "from_the_nearest_Ru_site_A": 0.44, "Bader_charge_e": 1.62}, "Ru_atom_farthest_off_a_site": {"height_A": 0.59, "neighbours_A": {"Ru": [2.25, 2.38, 2.38, 2.5, 2.51]}, "next_atom_beyond_those_A": 2.85, "Voronoi_volume_A3": 14.2, "from_the_nearest_Ru_site_A": 1.23}, "Mg_to_that_A": 3.14, "host_atoms_well_off_their_sites": 2, "over_the_lowest_form_eV": {"r²SCAN": 0.0}}, {"form": "B", "Mg": {"height_A": 0.6, "neighbours_A": {"Ru": [2.76, 2.79, 2.81, 2.97, 2.97, 2.97, 2.97, 2.99, 2.99, 3.02, 3.02, 3.39, 3.41, 3.44, 3.48, 3.48, 3.48]}, "next_atom_beyond_those_A": 4.4, "Voronoi_volume_A3": 18.4, "from_the_nearest_Ru_site_A": 0.42, "Bader_charge_e": 1.61}, "Ru_atom_farthest_off_a_site": {"height_A": 0.49, "neighbours_A": {"Ru": [2.14, 2.48, 2.54, 2.54, 2.58, 2.6, 2.61, 2.62, 2.7]}, "next_atom_beyond_those_A": 3.46, "Voronoi_volume_A3": 13.3, "from_the_nearest_Ru_site_A": 1.49}, "Mg_to_that_A": 4.41, "host_atoms_well_off_their_sites": 1, "over_the_lowest_form_eV": {"r²SCAN": 0.05}}, {"form": "C", "Mg": {"height_A": 0.91, "neighbours_A": {"Ru": [2.57, 2.6, 2.61, 2.72, 2.77, 2.79, 2.82, 3.01, 3.06, 3.08, 3.09]}, "next_atom_beyond_those_A": 3.39, "Voronoi_volume_A3": 16.5, "from_the_nearest_Ru_site_A": 0.21, "Bader_charge_e": 1.58}, "Ru_atom_farthest_off_a_site": {"height_A": 0.54, "neighbours_A": {"Ru": [2.17, 2.42, 2.53, 2.54, 2.55, 2.62, 2.65, 2.67], "Mg": [2.61]}, "next_atom_beyond_those_A": 3.41, "Voronoi_volume_A3": 12.9, "from_the_nearest_Ru_site_A": 1.55}, "Mg_to_that_A": 2.61, "host_atoms_well_off_their_sites": 1, "over_the_lowest_form_eV": {"r²SCAN": 1.14}}, {"form": "D", "Mg": {"height_A": 2.11, "neighbours_A": {"Ru": [2.57, 2.6, 2.62, 2.7, 2.76, 2.8, 2.84, 3.02, 3.04, 3.06, 3.08]}, "next_atom_beyond_those_A": 3.41, "Voronoi_volume_A3": 16.5, "from_the_nearest_Ru_site_A": 0.3, "Bader_charge_e": 1.58}, "Ru_atom_farthest_off_a_site": {"height_A": 0.45, "neighbours_A": {"Ru": [2.16, 2.49, 2.55, 2.56, 2.58, 2.6, 2.63, 2.67, 2.72]}, "next_atom_beyond_those_A": 3.5, "Voronoi_volume_A3": 13.6, "from_the_nearest_Ru_site_A": 1.45}, "Mg_to_that_A": 3.55, "host_atoms_well_off_their_sites": 2, "over_the_lowest_form_eV": {"r²SCAN": 1.21}}, {"form": "E", "Mg": {"height_A": 0.84, "neighbours_A": {"Ru": [2.61, 2.65, 2.7, 2.7, 2.74, 2.74, 2.75, 2.75, 2.83, 2.85, 2.89, 3.04, 3.37]}, "next_atom_beyond_those_A": 3.77, "Voronoi_volume_A3": 15.1, "from_the_nearest_Ru_site_A": 0.04, "Bader_charge_e": 1.59}, "Ru_atom_farthest_off_a_site": {"height_A": 0.52, "neighbours_A": {"Ru": [2.15, 2.46, 2.53, 2.59, 2.59, 2.6, 2.61, 2.62], "Mg": [2.61]}, "next_atom_beyond_those_A": 3.41, "Voronoi_volume_A3": 13.0, "from_the_nearest_Ru_site_A": 1.53}, "Mg_to_that_A": 2.61, "host_atoms_well_off_their_sites": 1, "over_the_lowest_form_eV": {"r²SCAN": 1.44}}, {"form": "F", "Mg": {"height_A": 1.82, "neighbours_A": {"Ru": [2.27, 2.36, 2.5, 2.54, 2.54, 2.6, 2.63, 2.63, 2.73]}, "next_atom_beyond_those_A": 3.44, "Voronoi_volume_A3": 13.1, "from_the_nearest_Ru_site_A": 0.84, "Bader_charge_e": 1.54}, "Ru_atom_farthest_off_a_site": {"height_A": 0.45, "neighbours_A": {"Mg": [2.27], "Ru": [2.47, 2.56, 2.56, 2.57, 2.6, 2.63, 2.64, 2.65]}, "next_atom_beyond_those_A": 3.44, "Voronoi_volume_A3": 13.8, "from_the_nearest_Ru_site_A": 1.45}, "Mg_to_that_A": 2.27, "host_atoms_well_off_their_sites": 2, "over_the_lowest_form_eV": {"r²SCAN": 1.66}}], "main_hops": [{"hop": 1, "between_forms": ["D", "F"], "atoms_that_move_A": [["Ru", 2.41], ["Mg", 2.24]], "Mg_at_the_top": {"height_A": 1.83, "neighbours_A": {"Ru": [2.33, 2.4, 2.52, 2.52, 2.53, 2.66, 2.79, 2.94]}, "next_atom_beyond_those_A": 3.0, "Voronoi_volume_A3": 14.4, "Bader_charge_e": 1.54}, "top_over_its_two_ends_eV": {"r²SCAN": [1.32, 0.87]}, "top_over_the_lowest_form_eV": {"r²SCAN": 2.53}}, {"hop": 2, "between_forms": ["E", "C"], "atoms_that_move_A": [["Ru", 2.73], ["Mg", 2.46], ["Ru", 2.44]], "Mg_at_the_top": {"height_A": 1.12, "neighbours_A": {"Ru": [2.49, 2.5, 2.54, 2.56, 2.7, 2.89, 2.95, 3.1]}, "next_atom_beyond_those_A": 3.18, "Voronoi_volume_A3": 16.9, "Bader_charge_e": 1.58}, "top_over_its_two_ends_eV": {"r²SCAN": [3.04, 3.33]}, "top_over_the_lowest_form_eV": {"r²SCAN": 4.47}}], "lowest_route_along_[0001]": {"hops_in_a_repeat": 4, "repeat_A": {"[0001]": 4.26, "[4-510]": 0.0}, "highest_hop": 1, "migration_barrier_eV": {"r²SCAN": 2.53, "PBEsol": 2.56, "RPBE": 2.44}}, "lowest_route_along_[4-510]": {"hops_in_a_repeat": 7, "repeat_A": {"[0001]": 0.0, "[4-510]": 7.15}, "highest_hop": 2, "migration_barrier_eV": {"r²SCAN": 4.47, "PBEsol": 4.67, "RPBE": 4.23}}}], "result": {"in the perfect crystal": {"carried_in_r²SCAN_by": "Mg in place of Ru, with one Ru vacancy", "activation_energy_eV": {"r²SCAN": 4.9, "PBEsol": 5.16, "RPBE": 4.54}}, "along [0001]": {"carried_in_r²SCAN_by": "Mg as an interstitial, or on a site beside an interstitial Ru atom", "activation_energy_eV": {"r²SCAN": 3.65, "PBEsol": 3.79, "RPBE": 3.46}}, "along [4-510]": {"carried_in_r²SCAN_by": "Mg in place of Ru, with one Ru vacancy", "activation_energy_eV": {"r²SCAN": 4.33, "PBEsol": 4.52, "RPBE": 4.08}}, "segregation_energy_eV_negative_if_bound": {"r²SCAN": -1.65, "PBEsol": -1.71, "RPBE": -1.58}, "easiest_top_over_the_lowest_state_in_the_perfect_crystal_eV": {"r²SCAN": 2.0, "PBEsol": 2.08, "RPBE": 1.88}, "easiest_direction_less_the_perfect_crystal_eV": {"r²SCAN": -1.24, "PBEsol": -1.37, "RPBE": -1.08}, "agreement": "The methods agree on the sign. In r²SCAN, PBEsol and RPBE the activation energy is lower along the boundary. They span 0.29 eV, or 21% of the largest.", "with_the_segregation_energy_counted": {"about": "That difference plus the segregation energy is the change in the activation energy of the flux of Mg, while it's dilute and in equilibrium with the perfect crystal. A strongly bound one soon fills its sites, and then gains less.", "easiest_direction_less_the_perfect_crystal_eV": {"r²SCAN": -2.89, "PBEsol": -3.08, "RPBE": -2.66}, "agreement": "The methods agree on the sign. In r²SCAN, PBEsol and RPBE that flux has a lower activation energy along the boundary. They span 0.42 eV, or 14% of the largest."}, "log10_rates": {"about": "The common logarithm of (kT/h) exp(−E/kT), per second, with that activation energy as E. The prefactor is assumed, and entropies and correlation are left out, so it may be off by a few powers of ten.", "at_100_C": {"easiest direction": {"r²SCAN": -36.4, "PBEsol": -38.3, "RPBE": -33.8, "spread": 4.5}, "perfect crystal": {"r²SCAN": -53.3, "PBEsol": -56.8, "RPBE": -48.4, "spread": 8.4}}, "at_400_C": {"easiest direction": {"r²SCAN": -14.2, "PBEsol": -15.2, "RPBE": -12.8, "spread": 2.4}, "perfect crystal": {"r²SCAN": -23.5, "PBEsol": -25.5, "RPBE": -20.8, "spread": 4.7}}}}, "structures": {"of": "Mg as an interstitial, or on a site beside an interstitial Ru atom, at the boundary, relaxed in r²SCAN", "cell_A": [[4.2623, 7.1544, 0.0], [-4.2623, 7.1544, 0.0], [0.0, 0.0, 24.4834]], "boundary_at_z_A": 12.24, "symbols": "Ru Ru Ru Ru Ru Ru Ru Ru Ru Ru Ru Ru Ru Ru Ru Ru Ru Ru Ru Ru Ru Ru Ru Ru Ru Ru Ru Ru Ru Ru Ru Ru Ru Ru Ru Ru Ru Ru Ru Ru Ru Ru Ru Ru Ru Ru Ru Ru Ru Ru Ru Ru Ru Ru Ru Ru Ru Ru Ru Ru Ru Ru Ru Ru Ru Ru Ru Ru Ru Ru Ru Ru Ru Ru Ru Ru Ru Ru Ru Ru Ru Ru Ru Ru Ru Ru Ru Ru Ru Ru Ru Ru Ru Ru Ru Ru Ru Ru Ru Ru Ru Ru Ru Ru Ru Ru Ru Ru Mg", "lowest_form_A": [[1.07, 2.71, 0.56], [3.2, 4.31, 0.59], [1.07, 0.13, 0.99], [3.2, 1.68, 1.77], [1.07, 2.33, 22.51], [3.2, 6.45, 23.43], [1.07, 4.99, 23.68], [3.2, 1.66, 23.88], [1.07, 9.87, 0.56], [3.2, 11.46, 0.59], [1.07, 7.28, 0.99], [3.2, 8.84, 1.77], [1.07, 9.48, 22.51], [3.2, 13.6, 23.43], [1.07, 12.14, 23.68], [3.2, 8.81, 23.88], [1.07, 4.82, 2.04], [3.2, 6.3, 2.31], [1.07, 2.25, 3.1], [3.2, 3.8, 3.27], [1.07, 6.86, 3.79], [3.2, 1.22, 4.24], [1.06, 4.32, 4.72], [3.2, 5.85, 4.99], [1.06, 1.75, 5.67], [3.2, 3.29, 5.92], [1.07, 6.37, 6.46], [3.2, 0.73, 6.82], [1.07, 3.81, 7.37], [3.2, 5.35, 7.62], [1.06, 1.26, 8.26], [3.2, 2.79, 8.59], [1.1, 5.88, 9.07], [3.2, 0.2, 9.38], [1.06, 3.31, 10.03], [3.2, 4.84, 10.23], [1.18, 0.8, 10.84], [3.2, 2.4, 11.28], [1.0, 5.4, 11.59], [3.2, 4.57, 12.83], [0.06, 0.15, 12.83], [2.07, 7.31, 12.83], [0.99, 5.42, 14.06], [3.2, 2.42, 14.39], [1.17, 0.83, 14.82], [3.2, 4.88, 15.43], [1.06, 3.35, 15.63], [3.2, 0.25, 16.27], [1.1, 5.93, 16.58], [3.2, 2.84, 17.07], [1.06, 1.31, 17.39], [3.2, 5.41, 18.04], [1.07, 3.88, 18.28], [3.2, 0.79, 18.83], [1.07, 6.43, 19.22], [3.2, 3.36, 19.74], [1.06, 1.82, 19.97], [3.2, 5.9, 20.68], [1.06, 4.38, 20.96], [3.2, 1.31, 21.39], [1.06, 6.95, 21.83], [3.2, 3.9, 22.42], [1.07, 11.98, 2.04], [3.2, 13.46, 2.31], [1.07, 9.4, 3.1], [3.2, 10.95, 3.26], [1.07, 14.02, 3.79], [3.2, 8.37, 4.24], [1.07, 11.47, 4.72], [3.2, 13.0, 4.99], [1.07, 8.91, 5.66], [3.2, 10.44, 5.92], [1.06, 13.52, 6.46], [3.2, 7.89, 6.84], [1.06, 10.97, 7.37], [3.2, 12.5, 7.62], [1.07, 8.42, 8.26], [3.2, 9.94, 8.59], [1.04, 13.04, 9.07], [3.2, 7.39, 9.44], [1.07, 10.47, 10.03], [3.2, 11.97, 10.19], [0.96, 7.96, 10.83], [3.2, 9.44, 11.26], [1.13, 12.56, 11.59], [3.2, 11.58, 12.83], [1.07, 9.98, 12.83], [1.06, 2.82, 12.83], [1.14, 12.57, 14.06], [3.2, 9.47, 14.4], [0.96, 7.99, 14.82], [3.2, 12.01, 15.47], [1.07, 10.5, 15.64], [3.2, 7.43, 16.21], [1.04, 13.08, 16.58], [3.2, 9.99, 17.07], [1.07, 8.47, 17.39], [3.2, 12.57, 18.04], [1.07, 11.03, 18.29], [3.2, 7.94, 18.81], [1.07, 13.58, 19.21], [3.2, 10.51, 19.74], [1.07, 8.98, 19.97], [3.2, 13.06, 20.68], [1.07, 11.54, 20.95], [3.2, 8.46, 21.38], [1.07, 14.11, 21.83], [3.2, 11.05, 22.42], [3.2, 14.36, 12.84]], "top_of_the_easiest_route_A": [[1.07, 2.71, 0.56], [3.2, 4.31, 0.59], [1.07, 0.13, 0.99], [3.2, 1.68, 1.77], [1.07, 2.33, 22.51], [3.2, 6.45, 23.43], [1.07, 4.99, 23.68], [3.2, 1.66, 23.88], [1.07, 9.87, 0.56], [3.2, 11.46, 0.59], [1.07, 7.28, 0.99], [3.2, 8.84, 1.77], [1.07, 9.48, 22.51], [3.2, 13.6, 23.43], [1.07, 12.14, 23.68], [3.2, 8.81, 23.88], [1.07, 4.82, 2.05], [3.2, 6.3, 2.32], [1.07, 2.25, 3.1], [3.2, 3.8, 3.27], [1.07, 6.86, 3.8], [3.2, 1.22, 4.25], [1.07, 4.31, 4.74], [3.2, 5.85, 5.0], [1.07, 1.76, 5.68], [3.2, 3.29, 5.94], [1.07, 6.36, 6.47], [3.2, 0.74, 6.81], [1.07, 3.81, 7.39], [3.2, 5.34, 7.64], [1.06, 1.25, 8.3], [3.21, 2.77, 8.59], [1.08, 5.88, 9.09], [3.19, 0.26, 9.4], [1.07, 3.28, 10.05], [3.2, 4.84, 10.24], [1.06, 0.78, 10.98], [3.18, 2.27, 11.31], [1.09, 5.31, 11.58], [3.14, 4.38, 12.82], [1.04, 2.79, 12.84], [3.14, 6.9, 12.16], [1.04, 5.56, 14.0], [3.23, 2.36, 14.42], [3.14, 4.86, 15.44], [1.05, 3.3, 15.56], [3.28, 0.3, 16.36], [1.07, 5.87, 16.6], [3.16, 2.82, 17.06], [1.06, 1.3, 17.35], [3.2, 5.42, 18.03], [1.06, 3.88, 18.28], [3.2, 0.8, 18.85], [1.06, 6.42, 19.21], [3.2, 3.36, 19.74], [1.06, 1.82, 19.93], [3.2, 5.9, 20.68], [1.06, 4.38, 20.95], [3.2, 1.31, 21.38], [1.07, 6.96, 21.82], [3.2, 3.89, 22.42], [1.07, 11.98, 2.05], [3.2, 13.46, 2.31], [1.07, 9.4, 3.1], [3.2, 10.95, 3.27], [1.07, 14.01, 3.8], [3.2, 8.37, 4.25], [1.07, 11.47, 4.74], [3.2, 13.0, 5.0], [1.07, 8.91, 5.68], [3.2, 10.44, 5.94], [1.07, 13.52, 6.47], [3.2, 7.89, 6.83], [1.07, 10.97, 7.39], [3.2, 12.5, 7.63], [1.08, 8.4, 8.3], [3.2, 9.93, 8.59], [1.07, 13.04, 9.09], [3.2, 7.39, 9.47], [1.07, 10.47, 10.07], [3.19, 11.99, 10.24], [1.12, 7.97, 10.9], [3.2, 9.46, 11.31], [1.04, 12.54, 11.63], [3.19, 11.6, 12.82], [1.05, 9.98, 12.82], [3.39, 14.01, 11.85], [0.96, 12.41, 14.06], [3.08, 9.57, 14.39], [1.06, 7.89, 14.6], [3.2, 12.0, 15.46], [1.04, 10.48, 15.67], [3.16, 7.42, 16.19], [1.05, 13.09, 16.54], [3.2, 9.98, 17.07], [1.1, 8.46, 17.36], [3.18, 12.56, 18.03], [1.06, 11.04, 18.26], [3.2, 7.94, 18.81], [1.06, 13.58, 19.21], [3.19, 10.51, 19.73], [1.07, 8.98, 19.95], [3.19, 13.06, 20.68], [1.06, 11.54, 20.96], [3.2, 8.47, 21.37], [1.06, 14.11, 21.82], [3.2, 11.04, 22.42], [0.25, 0.46, 14.03], [2.71, -0.09, 14.07]]}, "notes_on_the_results": {"doubts": ["For Mg as an interstitial, or on a site beside an interstitial Ru atom, at the boundary: in this narrow cell it can travel through its periodic image, by a closed row of displaced atoms or by leaving a part of itself behind, which is no lone defect's route. Such forms, and the hops whose proposed paths do so, were set aside. ", "For Mg as an interstitial, or on a site beside an interstitial Ru atom, at the boundary: at its highest point along [4-510] the two sides have sheared by 0.6 Å, which one defect couldn't do to a wide boundary, so that barrier may depend on the cell's width.", "For Mg as an interstitial, or on a site beside an interstitial Ru atom, at the boundary: its highest hop along [4-510] moves 3 atoms at once, by 7.6 Å in all, in a cell only 8.3 Å wide, so its barrier may depend on that width."]}, "run_times": ["search for forms and paths on the learned potential PET-MAD, 39 runs (95 to 109 atoms): 2 to 3,198 s each on 8 vCPUs (AMD EPYC, Intel Xeon).", "search for forms and paths on the learned potential PET-MAD, 4 runs (107 to 109 atoms): 52 to 3,819 s each on 16 vCPUs (AMD EPYC, Intel Xeon).", "force constants on the learned potential PET-MAD, from which DFT's optimiser starts, 27 runs (107 to 109 atoms): 28 to 165 s each on 8 vCPUs (AMD EPYC, AMD EPYC 9755, Intel Xeon).", "r²SCAN relaxations of forms, paths and saddles in the DFT code, 40 runs (107 to 109 atoms): 10 to 433 s each on one H100.", "r²SCAN single point, with a search for lower electronic states, in the DFT code, 22 runs (107 to 109 atoms): 35 to 68 s each on one H100.", "PBEsol stresses of the perfect crystal, for its lattice, in the DFT code (2 atoms): 13 s on 16 vCPUs (AMD EPYC).", "PBEsol single point, with a search for lower electronic states, in the DFT code, 15 runs (95 to 109 atoms): 238 to 811 s each on 8 vCPUs (AMD EPYC, AMD EPYC 9755, Intel Xeon).", "RPBE stresses of the perfect crystal, for its lattice, in the DFT code (2 atoms): 13 s on 16 vCPUs (AMD EPYC).", "RPBE single point, with a search for lower electronic states, in the DFT code, 15 runs (95 to 109 atoms): 251 to 809 s each on 8 vCPUs (AMD EPYC, AMD EPYC 9755, Intel Xeon).", "r²SCAN single point, with a search for lower electronic states, in the DFT code (108 atoms): 37 s on one H200.", "r²SCAN relaxations of forms, paths and saddles in the DFT code, 8 runs (95 to 96 atoms): 200 to 786 s each on 8 vCPUs (AMD EPYC, AMD EPYC 9755).", "r²SCAN single point, with a search for lower electronic states, in the DFT code, 8 runs (95 to 96 atoms): 676 to 1,234 s each on 8 vCPUs (AMD EPYC, AMD EPYC 9755)."]}